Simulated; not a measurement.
{"formula": "SrZnAl3", "space_group": "I-4m2", "property": "orbital make-up of the electronic states", "method": {"name": "r²SCAN, with Löwdin's projections of the states", "program": "our DFT code", "known_error": "In our tests on 61 crystals, our DFT code and VASP agreed within 0.05 eV on a centre and 1 point on a share nine times in ten, but another choice of orbitals often changes a share by 10 to 60% of itself, and typically moves a centre by 0.1 eV, or by 0.3 for an early metal's d and 0.7 for a metal's p."}, "notes": ["Our DFT code projects the states on free atoms' orbitals, made orthogonal by Löwdin's method, and our own script averages over energy, so counts and shares are approximate.", "A shell's centre is the mean energy of the middle 80% of its filled states, over all its element's atoms, and its marks are the means around their 10% and 90% points. Its count includes its share of the bonds, so a formally empty shell has one too.", "In our tests against measurement (in arXiv:1505.05245 and arXiv:2007.11150), r²SCAN put the d states of Zn and Cd 1.6 to 3.2 eV too high.", "Energies are from the Fermi level, and states are counted down to −17 eV. A shell may have gaps between its marks, so its centre is a mean and needn't be a level. Weight in a distant band can pull a mark far out, and the centre too.", "Densities of states are of both spins, and are converged to about 5%, except beside narrow peaks and in dips. Those at the Fermi level are averaged over about 0.1 eV, so beside a steep edge they take in its tail.", "The rest of the states lies in shells that aren't named, such as most elements' outer s, or in no orbital, as between the atoms. Most metals' empty p shells aren't projected on, so their neighbours' counts and shares take in part of that weight.", "The empty d shell of Sr is projected on for the shares, and not for the counts.", "The d shell of Sr is wide enough to take in part of the neighbours' states, so its weight at the Fermi level can be too high."], "structure": {"cell": {"a": 4.353, "c": 11.336}, "sites": [["Sr", "2a", 0, 0, 0], ["Zn", "2c", 0, 0.5, 0.25], ["Al", "2d", 0, 0.5, 0.75], ["Al", "4e", 0, 0, 0.3836]], "relaxed_in": "r²SCAN", "starting_structure": "a calculated one from the Alexandria database"}, "values": {"filled_shells": {"Zn 3d": {"electrons_per_atom": 9.9, "centre_eV": -7.47, "lower_mark_eV": -7.7, "upper_mark_eV": -7.3}, "Al 3p": {"electrons_per_atom": 2.7, "centre_eV": -2.69, "lower_mark_eV": -6.5, "upper_mark_eV": -0.6}}, "states_at_the_fermi_level_per_eV_per_atom": 0.23, "mean_states_per_eV_per_atom_in_ranges_from_the_fermi_level": {"−1.5 to 0 eV": 0.44, "−0.3 to 0 eV": 0.29, "0 to 0.3 eV": 0.2, "0 to 1.5 eV": 0.29}, "shares_at_the_fermi_level_percent": {"Al 3p": 59, "Sr 4d": 24, "Zn 3d": 1, "the rest": 16}, "states_at_the_fermi_level_per_eV_per_atom_of_its_element": {"Sr 4d": 0.28, "Zn 3d": 0.009, "Al 3p": 0.22}}, "ground_state": {"method": "r²SCAN", "program": "our DFT code", "energy_above_hull_meV_per_atom": 45, "magnetic_order": "none"}, "notes_on_the_results": {"notes": ["Within 1.5 eV of the Fermi level the density of states, per eV and atom and averaged over about 0.1 eV, is highest (0.64) at −1.40 eV. Within 1.5 eV of the Fermi level it is lowest (0.18) at +0.30 eV.", "The remaining notes are on the crystal's structure and ground state.", "The crystal lies 45 meV per atom above another structure of this formula, one built by analogy with a form of SrZnIn₃, in space group I4mm."]}, "run_times": {"this_property": ["Our DFT code, r²SCAN single point with density of states, 2 runs (5 atoms, 9×9×9 k-mesh, 16×16×16 k-mesh for the density of states): 48 to 51 s each on 4 vCPUs (Intel Xeon).", "Of these, the runs added for the analysis of the shells (methods run: r²SCAN) used 3.2 vCPU-minutes.", "Of these, the runs added for the analysis of the Fermi level (methods run: r²SCAN) used 3.4 vCPU-minutes.", "A calculation may also rest on runs that weren't added for it."]}}